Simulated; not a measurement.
{"formula": "Ce3PuO8", "space_group": "Cmmm", "property": "magnetic ordering temperature, exchange couplings and magnons", "method": {"name": "r²SCAN+U (U = 1 eV on Ce and 1 eV on Pu) fit to collinear orders' energies, with a classical Monte Carlo", "program": "The DFT code and UppASD 6.0.2", "known_error": "Our tests had too few crystals with such spins to give its error."}, "notes": ["The couplings are from the energies of collinear orders, with the relaxed crystal held. 10 runs were made, in cells of up to 24 atoms. The k-meshes have 27 to 36 points.", "The Curie–Weiss temperature is much rougher than an ordering temperature, and can have the wrong sign where couplings compete.", "With the same couplings, quantum spins S would have mean-field and Curie–Weiss temperatures (S + 1)/S times as large as these classical ones.", "With a U the couplings and magnons may still be too strong. Classical spins order too low, which can hide that in the temperature.", "The remaining notes are on the crystal's structure and ground state.", "In our tests on UO₂, CeO₂ and CeF₃, the gap in r²SCAN+U was about 1 to 3 eV too narrow (against the measured gaps in Chen and Kaltsoyannis, J. Phys. Chem. C 126, 11426, 2022; Lukens et al., Chemical Science, 2023; and Itoh et al., Journal of Luminescence, 2009).", "With spin–orbit coupling a gap in r²SCAN+U is usually too narrow, so it needn't be nearer the real one than the gap without.", "r²SCAN+U can choose the wrong magnetic order, or give one to a crystal that really has none."], "caution": "Some of these results are doubtful; see the notes after them.", "structure": {"cell": {"a": 7.673, "b": 10.884, "c": 3.836}, "sites": [["Ce", "2a", 0, 0, 0], ["Ce", "4f", 0.25, 0.25, 0.5], ["Pu", "2b", 0.5, 0, 0], ["O", "4j", 0, 0.1249, 0.5], ["O", "4j", 0, 0.3767, 0.5], ["O", "8p", 0.2484, 0.3749, 0]], "relaxed_in": "r²SCAN+U (U = 1 eV on Ce and 1 eV on Pu)", "starting_structure": "a calculated one, made by putting other elements into a structure from the Materials Project or the Crystallography Open Database and relaxing it with the learned potential PET-OMat"}, "values": {"curie_temperature_K": null}, "ground_state": {"method": "r²SCAN+U", "program": "dft", "energy_above_hull_meV_per_atom": 2, "magnetic_order": "ferromagnetic"}, "notes_on_the_results": {"notes": ["Because of the f moments of Pu, none of the figures below is given as a value.", "They are fitted to E = −Σ J e·e over pairs of unit vectors, so a positive J favours parallel spins. There are 4 couplings, out to 7.7 Å, which take in those of longer bonds. The fit has no separate term for one bond within that reach, at 7.67 Å, so its coupling is either missing or taken in by others. The model lacks a coupling between spins two steps apart along a row of neighbours, at 7.7 Å, which no order in a merely doubled cell can show. The fit misses the energies by 0.00 meV per spin, where those energies span 5.9 meV per spin. The spins are Pu 4.0 μB, by the orders' net moments. Spin–orbit coupling is left out, and the functional describes the f moments of Pu badly, so what follows may be far from the truth.", "The chief couplings in meV, each with the first atom's number of such neighbours: Pu–Pu +2.58 (2 at 3.84 Å), +0.13 (4 at 6.66 Å), +0.09 (8 at 7.68 Å), +0.01 (2 at 7.68 Å).", "All of one atom's couplings add up to: Pu +6.42 meV.", "In the model this order is stable against every small turn, so no spiral, canting or other order lies lower. But the coupling that the model lacks, two steps along a row, can turn such an order into a spiral, and usually lowers the ordering temperature. So a spiral isn't ruled out for the crystal.", "In a classical Monte Carlo (UppASD) it orders at 13 K, against 25 K in mean field. The Curie–Weiss temperature is +25 K for these classical spins.", "Magnons, by UppASD's linear spin-wave theory without anisotropy: their band is 5.9 meV wide, and the stiffness D of ħω = Dq² is 9.8 meV Å², the geometric mean of three principal values that run from 4.8 to 22. That is an exchange stiffness A of 0.10 pJ/m.", "The remaining notes are on the crystal's structure and ground state.", "The ground state's moments on plutonium are the spins alone, without the orbital moments that spin–orbit coupling brings. The real moments on plutonium, and their order, may be quite different, or they may vanish."]}, "run_times": {"this_property": ["r²SCAN+U single point, 8 runs (24 atoms, spin-polarised): from 84 s (3×3×3 k-mesh) to 2.5 min (30 k-points) on 4 vCPUs (Intel Xeon), summing to 17 min.", "r²SCAN+U single point, 2 runs (24 atoms, 36 k-points, spin-polarised): 36 to 43 s each on 16 vCPUs (Intel Xeon).", "UppASD, classical Heisenberg Monte Carlo temperature scan with the model's ground state and spin waves (1 spin and 8 couplings per cell, supercells of some thousands of spins): 16 s on 16 vCPUs (AMD EPYC).", "Together these used 93 vCPU-minutes."]}}